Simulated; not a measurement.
{"formula": "Hf3CoSi3", "space_group": "C2/m", "property": "relaxed structure and formation energy", "method": {"name": "r²SCAN", "program": "dft", "known_error": "On magnetic metals in our tests, it missed measured formation enthalpies by 0.08 eV per atom and volumes by 2% on average. Its competing phases and elements may have used any of our builds. Put on one zero, their energies agreed within 0.13 meV per atom in nine of ten, but about one magnetic run in fifty ended in another state."}, "notes": ["A learned potential took the relaxation's first steps, and DFT finished it. No distortion of lower symmetry was looked for, except any that an order of spins or orbitals brings, so the crystal may be unstable against one.", "The values with spin–orbit coupling rest on a further run, with no atom moved and the spins started along c. All the others leave it out.", "The hull is built from a list of measured and predicted phases of these elements, in the same method. Most of those were relaxed by a learned potential and then loosely by DFT, which in a few left the potential's cell as it was.", "In our tests the cohesive energies of 22 transition metals missed by 0.4 eV per atom on average, and a compound carries its elements' errors in proportion.", "The states at the Fermi level are averaged over about 0.1 eV.", "A label such as Hf1 counts that element's sites, in the structure's order.", "The formation energy is relative to hcp Hf, ferromagnetic fcc Co (lower in r²SCAN than its usual form) and diamond Si.", "Our list of phases has no other structure of this formula, so none was compared.", "r²SCAN puts the magnetic metals Cr, Fe and Co too low in energy beside many of their compounds, so one that has been made can seem unstable, most of all where that element is among its competing phases. In our tests, the formation energies of CoSb, Co₂P, Zr₂Co, HfCo₂, FeGe, FeSi and Cr₃Si lay about 0.1 to 0.2 eV per atom above measured ones, but those of Pt's alloys with Cr or Fe (CrPt₃, FePt, FePt₃ and Fe₃Pt) lay about as far below.", "r²SCAN can give a metal moments that are too large, or that the real one lacks, and can choose the wrong order."], "structure": {"cell": {"a": 9.77, "b": 3.821, "c": 12.697, "beta": 110.49}, "sites": [["Hf", "4i", 0.0221, 0, 0.3787], ["Hf", "4i", 0.1055, 0, 0.9191], ["Hf", "4i", 0.2471, 0, 0.2261], ["Co", "4i", 0.2598, 0, 0.5896], ["Si", "4i", 0.3663, 0, 0.4524], ["Si", "4i", 0.3848, 0, 0.9248], ["Si", "4i", 0.46, 0, 0.7618]], "relaxed_in": "r²SCAN", "before_relaxation": {"source": "a calculated one from the Alexandria database", "space_group": "C2/m", "cell": {"a": 9.843, "b": 3.83, "c": 12.718, "beta": 110.47}, "sites": [["Hf", "4i", 0.0211, 0, 0.3784], ["Hf", "4i", 0.1065, 0, 0.9194], ["Hf", "4i", 0.2469, 0, 0.2267], ["Co", "4i", 0.2612, 0, 0.589], ["Si", "4i", 0.3677, 0, 0.4519], ["Si", "4i", 0.3846, 0, 0.9247], ["Si", "4i", 0.4609, 0, 0.7619]]}}, "values": {"formation_energy_eV_per_atom": -0.845, "energy_above_hull_meV_per_atom": 0, "cohesive_energy_eV_per_atom": 6.25, "band_gap_eV": 0.0, "states_at_fermi_level_per_eV_per_atom": 0.35, "unenhanced_sommerfeld_coefficient_mJ_per_K2_per_mol_of_atoms": 0.84, "density_g_per_cm3": 10.15, "volume_Å3_per_atom": 15.86, "magnetic_order": "antiferromagnetic", "kind_of_order_is_decided_in_this_method": true, "net_moment_μB_per_formula_unit": 0.0, "formation_energy_with_spin_orbit_eV_per_atom": -0.847, "band_gap_with_spin_orbit_eV": 0.0, "states_at_fermi_level_with_spin_orbit_per_eV_per_atom": 0.36, "dimensions_of_bonding": 3, "is_polar": false, "nearest_neighbours_Å": {"Co–Si": 2.23, "Si–Si": 2.39, "Hf–Si": 2.66}, "neighbours": {"Hf1": "7 Si (6 at 2.66 to 2.80 and 1 at 3.16 Å), 4 Co (2 at 2.78, 1 at 2.86 and 1 at 2.92 Å) and 5 Hf at 3.26 to 3.54 Å", "Hf2": "7 Si at 2.70 to 2.90 Å and 8 Hf at 3.29 to 3.65 Å", "Hf3": "6 Si at 2.69 to 2.83 Å, 2 Co at 3.04 Å and 7 Hf at 3.29 to 3.65 Å", "Co": "4 Si (2 at 2.23, 1 at 2.32 and 1 at 2.37 Å), 6 Hf at 2.78 to 3.04 Å and 2 Co at 2.92 Å", "Si1": "3 Co (2 at 2.23 and 1 at 2.32 Å), 1 Si at 2.47 Å and 6 Hf (5 at 2.70 to 2.80 and 1 at 3.16 Å)", "Si2": "2 Si at 2.39 and 2.43 Å (102° apart) and 7 Hf at 2.69 to 2.90 Å", "Si3": "1 Co at 2.37 Å, 1 Si at 2.43 Å and 7 Hf at 2.66 to 2.83 Å"}, "lowest_mixture_of_other_formulas": [{"formula": "Hf2CoSi2", "space_group": "C2/m", "share_of_atoms": 0.714, "formation_energy_eV_per_atom": -0.841, "structure_is_by_analogy": true}, {"formula": "HfSi", "space_group": "Pnma", "share_of_atoms": 0.286, "formation_energy_eV_per_atom": -0.857, "structure_is_from": "the Materials Project"}], "energy_above_that_mixture_meV_per_atom": 0}, "notes_on_the_results": {"notes": ["The relaxed crystal is itself among the listed phases, one from Alexandria."]}, "run_times": {"relaxation_and_ground_state": ["The learned potential PET-OMat, first guess at the structure, which DFT may not use (14 atoms): 11 s on 4 vCPUs (Intel Xeon).", "r²SCAN single point (14 atoms, 48 k-points, spin-polarised): 24 s on 4 vCPUs (AMD EPYC).", "r²SCAN single point, 17 runs: from 8 s (14 atoms, 225 k-points, light settings) to 77 s (28 atoms, 120 k-points, spin-polarised, light settings) on 16 vCPUs, summing to 11 min.", "r²SCAN relaxation, 2 runs (spin-polarised, 5 steps): 40 s (14 atoms, 200 k-points) and 48 s (28 atoms, 120 k-points) on 16 vCPUs (AMD EPYC).", "r²SCAN single point, 2 runs (spin-polarised, light settings): 2.6 min (14 atoms, 225 k-points) and 5.1 min (28 atoms, 120 k-points) on 16 vCPUs (AMD EPYC).", "r²SCAN single point with band energies (28 atoms, 225 k-points, bands at 177 k-points, spin-polarised): 2.2 min on 16 vCPUs (AMD EPYC).", "r²SCAN single point with density of states (28 atoms, 60 k-points, 480-point k-mesh for the density of states, spin-polarised): 88 s on 16 vCPUs (AMD EPYC).", "r²SCAN+SOC single point with density of states (28 atoms, 60 k-points, 480-point k-mesh for the density of states): 5.5 min on 16 vCPUs (AMD EPYC).", "Together these used 8.0 vCPU-hours."]}}